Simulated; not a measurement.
{"formula": "Mg2CdO3", "space_group": "P-3m1", "property": "point defect", "of": {"defect": "interstitial Mg"}, "method": {"name": "DD-RSH-CAM supercell at one k-point, with the atoms held where r²SCAN left them after a search in PBEsol, and corrected for its size", "program": "VASP 6.6.1, with our DFT code for the band gap and the permittivities, and pydefect 0.10.1 for the correction"}, "notes": ["Charges from +2 to 0 were calculated, in a supercell of 72 atoms whose images lie 9.9 Å apart. There, at one mean-value k-point, away from Γ, VASP relaxed seven defect structures with PBEsol, and then, with r²SCAN, the best at each charge that the defect held. A relaxation stops, often at its first step in the second functional, once it is predicted to gain under 4 meV more in the first or 8 meV in the second, and that gain is counted. One that runs out of steps may have up to 50 meV left. The size correction (after Kumagai and Oba) uses a static permittivity of 12.3 to 13.3 by axis.", "Only its likeliest places were calculated, so a lower one may have been missed. Only the nearest neighbours are listed, so longer bonds may be left out.", "In our tests on nine oxides of Zn, Cd or main-group metals, DD-RSH-CAM's gap was always wider than the measured one, by 0.7 eV on average. So this gap may be too wide, and levels may lie nearer one edge or both than is given.", "The remaining notes are on the crystal's structure and ground state.", "The gap in r²SCAN is typically 20 to 30% too narrow, by our tests."], "caution": "Some of these results are doubtful; see the notes after them.", "values": {"host_band_gap_eV": 5.0, "stable_charges": [2, 1, 0], "further_charges_may_be_stable": true, "transition_levels": [{"charges": "+2/+1", "above_valence_band_eV": 3.25, "below_conduction_band_eV": 1.75}, {"charges": "+1/0", "above_valence_band_eV": 4.22, "below_conduction_band_eV": 0.77}]}, "structure": {"cell": {"a": 3.08, "c": 7.702}, "sites": [["Mg", "2d", "1/3", "2/3", 0.344], ["Cd", "1a", 0, 0, 0], ["O", "1b", 0, 0, 0.5], ["O", "2d", "1/3", "2/3", 0.8055]], "relaxed_in": "r²SCAN", "starting_structure": "a calculated one from the Open Quantum Materials Database"}, "ground_state": {"method": "r²SCAN", "program": "our DFT code", "energy_above_hull_meV_per_atom": 53, "magnetic_order": "none"}, "notes_on_the_results": {"notes": ["VASP then ran DD-RSH-CAM on three of the defect's structures and on the perfect cell, with the atoms held. Those are the states that were stable in r²SCAN or might become so, and the hybrid hasn't tested any other charge. The valence-band top is the perfect cell's highest level, moved by r²SCAN's step from its k-point to the true top, and the gap of 5.0 eV is DD-RSH-CAM's by our DFT code. DD-RSH-CAM's share of exact exchange falls from 100% at short range to 26% at long range, which is the inverse of the crystal's electronic permittivity, and is half way between at 0.3 Å.", "As the Fermi level rises through the gap, the defect's charge goes from +2 to +1, then 0. (+2/+1) lies 3.25 eV above the valence-band top and 1.75 eV below the conduction-band bottom. (+1/0) lies 4.22 eV above the valence-band top and 0.77 eV below the conduction-band bottom. No negative state was found to be stable in the gap.", "Counting from the valence-band top, the study from r²SCAN's energies, in HSE06's gap of 3.6 eV, has (+2/+1) at 2.80 eV; (+1/0) at 3.22 eV. That puts (+2/+1) 0.85 eV and (+1/0) 0.43 eV below HSE06's conduction-band bottom.", "At a charge of +2, it has 4 O at 1.90 to 1.94 Å. At a charge of +1, with one unpaired electron, it has 4 O at 1.86 to 2.02 Å. At a charge of 0, it has 4 O at 1.87 to 2.13 Å.", "No run was made at a negative charge, since the search stops where PBEsol shows no level of the defect's own for more electrons, so such a state isn't ruled out."], "on_the_method": {"known_error": "This sort of defect wasn't checked systematically, but donors' levels deeper than 0.1 eV were 0.4 eV from measured ones on average, and anion vacancies' 0.2 eV."}}, "run_times": {"this_property": ["Our DFT code, r²SCAN DFPT permittivity and Born charges with their ground state (6 atoms, 243 k-points, further k-points of its own for the field's response): 16 s on 4 vCPUs (AMD EPYC).", "Our DFT code, RPA@r²SCAN dielectric matrix at one q-point with its ground state (6 atoms, 9 k-points, 568 empty bands, 150 eV screening cutoff): 6 s on 4 vCPUs (Intel Xeon).", "Our DFT code, DD-RSH-CAM single point (6 atoms, 144 k-points): 16 s on 16 vCPUs (Intel Xeon).", "Our DFT code, DD-RSH-CAM's screened stand-in single point with band energies (6 atoms, 144 k-points, bands at 3 k-points): 24 s on 16 vCPUs (Intel Xeon).", "Our DFT code, r²SCAN single point (6 atoms, 144 k-points): 4 s on 4 vCPUs (Intel Xeon 6975P-C).", "Our DFT code, HSE06 single point with band energies (6 atoms, 144 k-points, bands at 3 k-points): 22 s on 16 vCPUs (Intel Xeon).", "Our DFT code, r²SCAN single point with band energies (6 atoms, 400 k-points, bands at 4 k-points): 8 s on 4 vCPUs (Intel Xeon).", "Our DFT code, r²SCAN DFPT Γ-point phonons, permittivity and Born charges with their ground state (6 atoms, 243 k-points, further k-points of its own for the field's response): 14 s on 16 vCPUs (AMD EPYC).", "pydefect, finite-size charge corrections, 9 runs: 2 to 3 s each on 4 vCPUs, summing to 20 s.", "Its runs, timed or not, include those on the perfect crystal, and the semilocal search for the defect's structures."]}}